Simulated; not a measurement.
{"formula": "PbIBr", "space_group": "P3m1", "property": "refractive index and optical absorption", "method": {"name": "r²SCAN+rVV10 by independent particles, moved to HSE06's gap, without excitons, local fields, phonons or spin–orbit coupling", "program": "dft", "known_error": "In our tests on 54 crystals with direct gaps over 1.2 eV, it missed the refractive index measured below the gap by 3% on average, while Abbe numbers were about a quarter too high, and absorption near the edge was often only half the measured."}, "notes": ["Local fields would lower the index and the absorption most for light polarised perpendicular to its layers. In our tests on four layered semiconductors, that index less the one within the layers was 0.2 to 0.6 too high, so a large birefringence may be half the real one, and a small one many times too small or of the wrong sign. If p, d or f levels of Pb and I form a band edge, spin–orbit coupling mixes them, which can brighten a weak or forbidden transition, though not one that parity forbids, and can shrink the spread between polarisations.", "The onsets share the error of HSE06's gap. In our tests on ten halides of Tl or Pb, HSE06 without spin–orbit coupling missed the measured gap by 0.3 eV on average, either way.", "In our tests on five halides of Tl or Pb, HSE06's gap with the coupling was 0.4 to 1.0 eV narrower than the measured one.", "The remaining notes are on the crystal's structure and ground state.", "Without spin–orbit coupling, the gap in r²SCAN+rVV10 of a halide of Tl or Pb is typically about 10% too narrow.", "With spin–orbit coupling a gap in r²SCAN+rVV10 is usually too narrow, so it needn't be nearer the real one than the gap without."], "caution": "Some of these results are doubtful; see the notes after them.", "values": {"refractive_index_at_long_wavelengths": 2.34, "electronic_permittivity": 5.47, "refractive_index_at_589_nm": 2.49, "refractive_index_at_589_nm_by_polarisation": {"across c": 2.52, "along c": 2.43}, "birefringence_at_long_wavelengths": 0.07, "birefringence_at_589_nm": 0.088, "abbe_number": 12, "onset_of_direct_absorption_at_1_per_μm_eV": 3.44, "onset_above_band_gap_eV": 0.27, "onset_of_direct_absorption_at_10_per_μm_eV": 3.8, "direct_absorption_at_589_nm_per_μm": 0, "efficiency_of_an_ideal_solar_cell_0.5_μm_thick_by_direct_absorption_percent": 1.8}, "structure": {"cell": {"a": 4.484, "c": 6.651}, "sites": [["Pb", "1a", 0, 0, 0], ["I", "1b", "1/3", "2/3", 0.289], ["Br", "1c", "2/3", "1/3", 0.7565]], "relaxed_in": "r²SCAN+rVV10", "starting_structure": "a calculated one from the Alexandria database"}, "ground_state": {"method": "r²SCAN+rVV10", "program": "dft", "energy_above_hull_meV_per_atom": 23, "magnetic_order": "none"}, "notes_on_the_results": {"notes": ["Every transition is moved up by 0.42 eV, which makes the least direct gap 3.17 eV, as in HSE06. That is also its band gap.", "The transition across r²SCAN+rVV10's least direct gap, at A, is weak: its Kane energy 2|p|²/m is 0.82 eV, as a mean over polarisations (0.00 across c and 2.5 along c). The first transition at that point whose mean Kane energy is 1 eV or more lies 0.60 eV higher.", "Some polarisation reaches 1 per μm at 3.23 eV, and at 3.62 eV all of them do, a spread of 0.39 eV. By axis, it is first reached at 3.62 eV across c and 3.23 eV along c.", "Up to 10 eV, the mean ε₂, smoothed by 0.1 eV, has peaks of 16 at 5.3 eV and 4.1 at 9.0 eV.", "Sunlight (AM1.5G) offers 1.1 mA/cm² above the band gap of 3.17 eV, of which a film 500 nm thick on a mirror, with no reflection at its front, absorbs 0.7. With only the radiative loss of a perfect absorber with that gap, a film's efficiency would be 1.8%.", "Spin–orbit coupling, which is left out, narrows the least direct gap by 0.78 eV, and may move the onsets by as much. The Abbe number would be lower, with the edge so near to blue light. A solar cell's efficiency could be far from this one.", "The remaining notes are on the crystal's structure and ground state.", "The crystal lies 23 meV per atom above another structure of this formula, one from the Materials Project in space group Pnma."]}, "run_times": {"this_property": ["HSE06 single point with band energies (3 atoms, 100 k-points, bands at 2 k-points): 15 s on 16 vCPUs (Intel Xeon).", "r²SCAN+rVV10 single point with independent-particle optics (3 atoms, 240 k-points, 40 bands, k·p interpolation between the k-points): 22 s on 4 vCPUs (Intel Xeon).", "r²SCAN+rVV10 single point with independent-particle optics (3 atoms, 240 k-points, 1 k-point for the optics, 9 empty bands): 12 s on 4 vCPUs (Intel Xeon).", "Together these used 6.3 vCPU-minutes."]}}